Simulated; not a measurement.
{"formula": "ZrCoSi2", "space_group": "Immm", "property": "relaxed structure and formation energy", "method": {"name": "r²SCAN", "program": "dft", "known_error": "On alloys and other crystals with few anions or none in our tests, it missed measured formation enthalpies by 0.05 eV per atom and volumes by 1.5% on average. Its competing phases and elements may have used any of our builds. Put on one zero, their energies agreed within 0.13 meV per atom in nine of ten, but about one magnetic run in fifty ended in another state."}, "notes": ["A learned potential took the relaxation's first steps, and DFT finished it. No distortion of lower symmetry was looked for, except any that an order of spins or orbitals brings, so the crystal may be unstable against one.", "The hull is built from a list of measured and predicted phases of these elements, in the same method. Most of those were relaxed by a learned potential and then loosely by DFT, which in a few left the potential's cell as it was.", "In our tests the cohesive energies of 22 transition metals missed by 0.4 eV per atom on average, and a compound carries its elements' errors in proportion.", "The states at the Fermi level are averaged over about 0.1 eV.", "A label such as Zr1 counts that element's sites, in the structure's order.", "The formation energy is relative to ω-Zr (lower in r²SCAN than its usual form), ferromagnetic fcc Co (lower in r²SCAN than its usual form) and diamond Si.", "r²SCAN puts the magnetic metals Cr, Fe and Co too low in energy beside many of their compounds, so one that has been made can seem unstable, most of all where that element is among its competing phases. In our tests, the formation energies of CoSb, Co₂P, Zr₂Co, HfCo₂, FeGe, FeSi and Cr₃Si lay about 0.1 to 0.2 eV per atom above measured ones, but those of Pt's alloys with Cr or Fe (CrPt₃, FePt, FePt₃ and Fe₃Pt) lay about as far below."], "structure": {"cell": {"a": 3.862, "b": 8.102, "c": 14.879}, "sites": [["Zr", "4g", 0, 0.2324, 0], ["Zr", "4i", 0, 0, 0.2055], ["Co", "8l", 0, 0.2488, 0.3542], ["Si", "4i", 0, 0, 0.4182], ["Si", "4j", 0.5, 0, 0.0771], ["Si", "8l", 0, 0.3359, 0.2004]], "relaxed_in": "r²SCAN", "before_relaxation": {"source": "a calculated one from the Alexandria database", "space_group": "Immm", "cell": {"a": 3.891, "b": 8.14, "c": 14.96}, "sites": [["Zr", "4g", 0, 0.2351, 0], ["Zr", "4i", 0, 0, 0.2049], ["Co", "8l", 0, 0.2496, 0.3537], ["Si", "4i", 0, 0, 0.4184], ["Si", "4j", 0.5, 0, 0.0768], ["Si", "8l", 0, 0.3381, 0.1994]]}}, "values": {"formation_energy_eV_per_atom": -0.714, "energy_above_hull_meV_per_atom": 34, "cohesive_energy_eV_per_atom": 5.65, "band_gap_eV": 0.0, "states_at_fermi_level_per_eV_per_atom": 0.3, "unenhanced_sommerfeld_coefficient_mJ_per_K2_per_mol_of_atoms": 0.71, "density_g_per_cm3": 5.89, "volume_Å3_per_atom": 14.55, "magnetic_order": "none", "dimensions_of_bonding": 3, "is_polar": false, "nearest_neighbours_Å": {"Co–Si": 2.2, "Zr–Si": 2.72, "Zr–Co": 2.91}, "neighbours": {"Zr1": "4 Co at 2.91 Å, 10 Si (4 at 2.93, 2 at 3.10 and 4 at 3.15 Å) and 5 Zr (2 at 3.59, 1 at 3.77 and 2 at 3.86 Å)", "Zr2": "9 Si (4 at 2.72, 4 at 2.73 and 1 at 3.16 Å), 6 Co (4 at 2.94 and 2 at 2.99 Å) and 2 Zr at 3.59 Å", "Co": "5 Si at 2.20 to 2.39 Å and 5 Zr (2 at 2.91, 2 at 2.94 and 1 at 2.99 Å)", "Si1": "2 Co at 2.23 Å, 1 Si at 2.43 Å and 5 Zr (4 at 3.15 and 1 at 3.16 Å) [4 more Si at 2.93 Å]", "Si2": "2 Co at 2.28 Å, 1 Si at 2.29 Å and 6 Zr (2 at 2.72 and 4 at 2.93 Å)", "Si3": "3 Co (2 at 2.20 and 1 at 2.39 Å), 5 Si (1 at 2.66, 2 at 2.80 and 2 at 2.93 Å) and 4 Zr (1 at 2.72, 2 at 2.73 and 1 at 3.10 Å)"}, "shortest_distances_of_other_pairs_Å": {"Co–Co": 3.65}, "lowest_mixture_of_other_formulas": [{"formula": "Zr2Co3Si5", "space_group": "Ibam", "share_of_atoms": 0.833, "formation_energy_eV_per_atom": -0.701, "structure_is_from": "Alexandria"}, {"formula": "ZrSi", "space_group": "Cmcm", "share_of_atoms": 0.167, "formation_energy_eV_per_atom": -0.98, "structure_is_from": "the Materials Project"}], "energy_above_that_mixture_meV_per_atom": 34}, "notes_on_the_results": {"notes": ["Another structure of this formula, one built by analogy with a form of ZrMnSi₂, in space group Immm too but with its atoms arranged differently, lies 23 meV per atom above the crystal.", "No lower state came from starting with parallel or opposed spins."]}, "run_times": {"relaxation_and_ground_state": ["The learned potential PET-OMat, first guess at the structure, which DFT may not use (16 atoms): 10 s on 4 vCPUs (AMD EPYC).", "r²SCAN single point, 3 runs (16 atoms): from 13 s (135 k-points, light settings) to 16 s (192 k-points, light settings) on 4 vCPUs (AMD EPYC), summing to 44 s.", "r²SCAN single point, 9 runs: from 9 s (16 atoms, 135 k-points, spin-polarised, light settings) to 39 s (32 atoms, 96 k-points, spin-polarised, light settings) on 16 vCPUs (AMD EPYC), summing to 2.4 min.", "r²SCAN relaxation (16 atoms, 192 k-points, 6 steps): 15 s on 16 vCPUs (AMD EPYC).", "r²SCAN single point with band energies (16 atoms, 225 k-points, bands at 193 k-points): 16 s on 16 vCPUs (AMD EPYC).", "Together these used 49 vCPU-minutes."]}}